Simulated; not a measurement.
{"formula": "VMnRuAl", "space_group": "F-43m", "property": "magnetic ground state among collinear orders", "method": {"name": "r²SCAN", "program": "dft", "known_error": "On metals of V to Ni other than oxides and halides in our tests, it told rightly whether a magnet has a net moment or is an antiferromagnet in 82 of 96, made strong magnets' net moments 14% too large on average, and gave moments to 13 of 22 that have no magnetic order. Its competing phases and elements may have used any of our builds. Put on one zero, their energies agreed within 0.13 meV per atom in nine of ten, but about one magnetic run in fifty ended in another state."}, "notes": ["The moments are spins alone, and a site's is that within a sphere whose radius is about 0.4 of its atom's shortest bond.", "Moments that are too large can reverse the polarisation's sign, as they do in iron.", "In our tests r²SCAN made most magnetic metals' net moments too large, a few by over half. A weak moment can be several times too large, and even a large one may not be real."], "caution": "Some of these results are doubtful; see the notes after them.", "structure": {"cell": {"a": 5.916}, "sites": [["V", "4a", 0, 0, 0], ["Mn", "4c", 0.25, 0.25, 0.25], ["Ru", "4d", 0.75, 0.75, 0.75], ["Al", "4b", 0.5, 0.5, 0.5]], "relaxed_in": "r²SCAN", "starting_structure": "a calculated one from the Open Quantum Materials Database"}, "values": {"magnetic_order": "ferrimagnetic", "kind_of_order_is_decided_in_this_method": true, "net_moment_μB_per_formula_unit": 1.01, "magnetisation_T": 0.23, "site_moments_μB": {"V": -1.07, "Mn": 2.11, "Ru": 0.16}, "spin_polarisation_at_fermi_level_percent": -92, "list_of_orders": [{"order": "the ground state's order (spins opposed in all of the Mn–V pairs at 2.56 Å and none of the Mn–Mn pairs at 4.18 Å)", "energy_meV_per_magnetic_atom": 0}, {"order": "spins opposed in 3/4 of the Mn–V pairs at 2.56 Å and half of the Mn–Mn pairs at 4.18 Å (0.5 μB on V and 2.6 μB on Mn)", "energy_meV_per_magnetic_atom": 35}, {"order": "spins opposed in 2/3 of the Mn–Mn pairs at 4.18 Å (no moment on V and 2.7 μB on Mn)", "energy_meV_per_magnetic_atom": 62}]}, "ground_state": {"method": "r²SCAN", "program": "dft", "energy_above_hull_meV_per_atom": 86}, "notes_on_the_results": {"notes": ["By their coarse meshes of k-points, the list's energies can be several meV off.", "The polarisation is averaged over about 0.1 eV, and is negative since it favours the minority spin.", "Spins are opposed in all of the Mn–V pairs at 2.56 Å.", "This is the lowest state found from 14 collinear starts. The list's distances and energies, per V or Mn atom, are from rougher runs with fewer k-points, on the structure relaxed from parallel spins. Some spins of a parallel start turned over by themselves, so there is no relaxed parallel state to compare with. The list leaves out the state without moments, which lies at +163.", "The majority spin has a gap of 0.18 eV, with the Fermi level within 0.05 eV of its upper edge."]}}